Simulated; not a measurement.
{"material": "amorphous Sb₉As₇Se₈₄", "family": "infrared chalcogenide glasses", "design": {"base": "Se", "second": "Sb", "second_percent": 9, "third": "As", "third_percent": 7, "fourth": null, "fourth_percent": 0}, "nominal_atomic_percent": {"As": 7.0, "Sb": 9.0, "Se": 84.0}, "method": "One cell of this glass. A learned potential (a NEP) made a melt of about 100 atoms at 1400 K. The DFT code then cooled it on r²SCAN+rVV10's own forces, from 1200 to 300 K at 14 K/ps under 0.3 GPa, at Γ, with large-core PAW datasets, a cutoff of 300 eV, a smearing of 0.15 eV, steps of 10 fs and a loose convergence of the electrons. It then relaxed the atoms and the volume at 0 K, with its usual datasets. One cell's values scatter about the glass's. The load was chosen to bring six trial glasses near their measured densities when a learned potential cooled them. So fast a quench leaves more disorder than a real glass has, and the composition may really crystallise or unmix. The DFT code calculated the cells in r²SCAN+rVV10 at Γ, without spin. A cell counts as relaxed if no force is over 0.15 eV/Å. A learned potential proposes how the ions follow a strain or a field, and directions in which it slides are pinned. That can leave one cell's modulus a fifth too high. The moduli are Voigt's averages, an upper bound. Neighbours are counted within 0.4 Å of the sum of their covalent radii but not across four-membered rings, and their means are over the atoms. The mean bond length averages each kind of bond's median. The formation energy is from the elements' crystals, in the same build and at the same cutoff but on their own k-meshes, with no correction. The electrons' responses are plain r²SCAN's. ε∞ and the Born charges are by perturbation theory, on a shifted 2×2×2 mesh. The spectrum is the DFT code's, of independent electrons on a 2×2×2 mesh, with the empty bands raised by HSE06's shift. Tauc's line is fitted where α is 100,000 to 400,000 per cm. The index is at 1550 nm, from that spectrum alone. The index leaves out the defects' absorption, below the Tauc gap or under 0.25 eV in r²SCAN. From that cut up to the foot of the range of Tauc's fit, or to 0.2 eV above the cut if that is higher, ε₂ is capped by a curve of Tauc's form, (1 − cut/E)², which is scaled to meet the spectrum there, so that ε₂ falls to zero with no step. That shape is a choice. The cut, and the share of ε₂ that the cap keeps, are the whole glass's. A nearly gapless cell's index can be a fifth from the others'. In plain r²SCAN this cell's gap is 1.31 eV at Γ, but 1.12 eV on the spectrum's mesh, so a gap at Γ overstates its band gap.", "check_against_measurements": "None of these values has been checked against measurements.", "atoms_in_the_cell": {"As": 7, "Sb": 9, "Se": 84}, "density_g_per_cm3": 4.417, "youngs_modulus_gpa": null, "mean_coordination": 2.18, "mean_bond_length_angstrom": 2.438, "formation_energy_ev_per_atom": 0.006, "static_dielectric_constant": 10.267, "refractive_index": 2.726, "tauc_gap_ev": 1.606, "bulk_modulus_gpa": null, "shear_modulus_gpa": null, "electronic_dielectric_constant": 7.628, "hse06_gap_between_levels_at_gamma_ev": 1.807, "failures": [], "structure_relaxed_by_dft": {"cubic_cell_side_angstrom": 14.586, "positions_angstrom": {"As": [[12.667, 7.732, 1.804], [7.537, 5.339, 0.775], [11.365, 3.883, 3.845], [12.416, 13.364, 7.543], [4.881, 7.992, 10.96], [0.486, 5.297, 6.462], [3.514, 3.338, 5.321]], "Sb": [[11.708, 1.252, 14.427], [9.694, 14.054, 10.357], [9.698, 11.563, 6.755], [12.794, 2.645, 7.16], [0.086, 7.844, 8.854], [2.945, 4.662, 11.024], [1.91, 9.588, 1.166], [1.741, 13.403, 1.824], [6.061, 14.243, 7.684]], "Se": [[10.144, 8.278, 8.468], [7.262, 10.632, 6.43], [8.207, 10.409, 11.075], [10.724, 6.338, 1.611], [10.691, 2.245, 5.361], [4.419, 1.069, 5.269], [5.209, 7.896, 2.937], [4.043, 7.987, 0.927], [4.61, 3.448, 12.665], [2.434, 10.985, 13.613], [9.271, 3.911, 14.393], [13.967, 0.377, 6.635], [11.103, 11.83, 10.25], [0.973, 6.371, 2.997], [12.81, 8.774, 10.368], [10.698, 0.387, 8.129], [10.269, 3.653, 10.009], [4.01, 9.52, 9.317], [13.982, 5.788, 1.282], [3.003, 13.358, 8.354], [1.285, 0.065, 9.448], [8.518, 6.96, 12.309], [5.206, 9.556, 12.823], [12.279, 4.955, 12.917], [12.339, 0.114, 12.144], [0.75, 3.649, 8.1], [7.681, 14.202, 13.933], [8.935, 9.195, 12.92], [6.54, 6.231, 13.35], [4.986, 8.382, 7.527], [13.138, 6.519, 7.259], [14.159, 1.543, 0.709], [3.254, 1.93, 13.841], [6.1, 11.395, 11.759], [13.178, 1.821, 10.772], [8.165, 2.585, 12.829], [10.327, 9.987, 1.542], [0.258, 10.108, 7.451], [3.429, 14.433, 12.761], [12.665, 8.904, 14.302], [11.62, 10.466, 3.458], [5.552, 4.574, 4.921], [11.277, 13.387, 0.695], [8.105, 3.885, 10.853], [7.538, 1.431, 6.488], [10.493, 12.32, 4.354], [10.151, 5.753, 4.626], [14.551, 4.8, 12.33], [2.675, 3.047, 3.053], [10.93, 9.276, 6.481], [0.369, 9.17, 5.334], [13.759, 3.793, 4.978], [7.67, 12.812, 9.15], [1.419, 13.851, 11.674], [9.598, 12.88, 13.683], [13.76, 1.021, 2.987], [8.336, 14.531, 4.784], [3.911, 2.609, 8.793], [2.875, 5.251, 2.236], [11.403, 5.543, 10.802], [9.613, 4.898, 6.839], [0.525, 12.164, 14.442], [2.975, 7.078, 12.072], [0.393, 2.456, 12.169], [5.83, 3.742, 1.295], [7.875, 9.175, 4.656], [8.5, 6.782, 7.671], [14.571, 9.701, 11.686], [6.72, 3.219, 3.415], [0.081, 8.005, 13.32], [14.005, 13.257, 3.027], [5.995, 12.984, 0.474], [4.699, 4.847, 9.115], [3.268, 7.116, 6.522], [6.622, 9.846, 2.8], [5.557, 1.183, 9.718], [2.3, 12.697, 6.256], [3.015, 11.349, 2.764], [6.547, 13.167, 4.134], [9.005, 8.053, 1.847], [13.229, 12.767, 9.756], [2.263, 0.107, 4.936], [5.522, 14.325, 2.319], [2.648, 8.764, 4.893]]}}, "notes_on_the_results": {"why_null": "Values of youngs_modulus_gpa, bulk_modulus_gpa and shear_modulus_gpa that aren't known to be sound are left out."}, "run_times": ["melt and quench on a learned NEP in LAMMPS, and an anneal on PET-MAD-S 1.6, of which only 4 hot melts are used here, 6 runs (100 atoms): 1,115 to 1,170 s each on 4 vCPUs (AMD EPYC).", "r²SCAN+rVV10 dynamics in the DFT code, for one of a quench's four stages, 16 runs (100 atoms): 180 to 342 s each on one H100.", "r²SCAN+rVV10 relaxation, 4 runs (100 atoms): 240 to 518 s each on 8 vCPUs (AMD EPYC, Intel Xeon).", "r²SCAN optical spectrum and HSE06 levels in the DFT code, 4 runs (100 atoms): 121 to 547 s each on 16 vCPUs (AMD EPYC, Intel Xeon).", "r²SCAN+rVV10 elastic constants in the DFT code, with the ions' moves proposed by the learned potential PET-MAD-S 1.6, 4 runs (100 atoms): 200 to 299 s each on 16 vCPUs (AMD EPYC).", "r²SCAN response to a field in the DFT code, 4 runs (100 atoms): 21 to 24 s each on one H100.", "r²SCAN+rVV10 force constants in the DFT code, along moves proposed by the learned potential PET-MAD-S 1.6, 4 runs (100 atoms): 156 to 512 s each on 16 vCPUs (AMD EPYC, Intel Xeon)."]}